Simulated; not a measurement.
{"formula": "Li2RhF6", "space_group": "P4_2/mnm", "property": "magnetic ordering temperature, exchange couplings and magnons", "method": {"name": "r²SCAN fit to collinear orders' energies, with a classical Monte Carlo", "program": "The DFT code and UppASD 6.0.2", "known_error": "On insulators in our tests, it came within a quarter of the measured ordering temperature for 8 of 17, and was mostly too high."}, "notes": ["These values belong to the calculated collinear order, which may well not be the real one, and another order would have others.", "The couplings are from the energies of collinear orders, with the relaxed crystal held. 13 runs were made, in cells of up to 36 atoms. The k-meshes have 50 to 100 points.", "The model leaves out anisotropy, which can hold a collinear order against a small gain.", "The Curie–Weiss temperature is much rougher than an ordering temperature, and can have the wrong sign where couplings compete.", "A coupling's neighbours are the number of such pairs that an atom of its first site has, on average.", "With the same couplings, quantum spins S would have mean-field and Curie–Weiss temperatures (S + 1)/S times as large as these classical ones.", "The remaining notes are on the crystal's structure and ground state.", "r²SCAN can choose the wrong magnetic order, or give one to a crystal that really has none."], "caution": "Some of these results are doubtful; see the notes after them.", "values": {"curie_temperature_K": null, "mean_field_temperature_K": null, "curie_weiss_temperature_K": -0.64, "model_keeps_the_order": false, "magnon_bandwidth_meV": null, "mean_spins_with_what_they_induce_μB": {"Rh": 1.0}, "chief_couplings": [{"pair": "Rh–Rh", "distance_Å": 4.61, "neighbours": 4, "J_meV": -0.06}, {"pair": "Rh–Rh", "distance_Å": 5.57, "neighbours": 8, "J_meV": 0.02}, {"pair": "Rh–Rh", "distance_Å": 6.52, "neighbours": 2, "J_meV": -0.03}, {"pair": "Rh–Rh", "distance_Å": 9.04, "neighbours": 2, "J_meV": 0.0}]}, "structure": {"cell": {"a": 4.609, "c": 9.041}, "sites": [["Li", "4e", 0, 0, 0.3335], ["Rh", "2a", 0, 0, 0], ["F", "4f", 0.2917, 0.2917, 0], ["F", "8j", 0.3042, 0.3042, 0.3401]], "relaxed_in": "r²SCAN", "starting_structure": "a measured one from the Crystallography Open Database"}, "ground_state": {"method": "r²SCAN", "program": "dft", "energy_above_hull_meV_per_atom": 0, "magnetic_order": "ferromagnetic", "kind_of_order_is_decided_in_this_method": false}, "notes_on_the_results": {"notes": ["They are fitted to E = −Σ J e·e over pairs of unit vectors, so a positive J favours parallel spins. There are 4 couplings, out to 9.0 Å, which take in those of longer bonds. The fit has no separate term for 2 bonds within that reach. The fit misses the energies by 0.00 meV per spin, where those energies span 0.32 meV per spin. One of the orders lies 0.18 meV per spin below the calculated order.", "All of one atom's couplings add up to: Rh −0.16 meV.", "Cooled in UppASD, the model ends in a spiral or canted state, 0.18 meV per spin below this order. In that state the Rh–Rh pairs at 4.61 Å that are parallel in this order have a mean cosine of −1.00, and the Rh–Rh pairs at 5.57 Å that are parallel in this order have a mean cosine of 0.00.", "In a classical Monte Carlo (UppASD) the cooled state orders at 0.35 K, against 0.76 K in mean field. Since that state isn't the collinear order that was calculated, neither of its temperatures is given as a value.", "The remaining notes are on the crystal's structure and ground state.", "The magnetic order is undecided, since the lowest states are too close to rank with confidence.", "The gap depends on the order: in r²SCAN and on the same k-points, another state, with opposed spins and no net moment, has a gap that is 0.16 eV wider.", "Without a U, the gap in r²SCAN of a compound with moments on an open d shell can be several times too narrow.", "The ground state leaves out spin–orbit coupling, which is strong on Rh, and can change or remove the moments, and with them the order and any gap."]}, "run_times": {"this_property": ["r²SCAN single point, 11 runs (36 atoms, spin-polarised): from 9 s (75 k-points) to 22 s (60 k-points) on 16 vCPUs (AMD EPYC), summing to 2.6 min.", "r²SCAN single point, 2 runs (18 atoms, 100 k-points, spin-polarised): 16 to 19 s each on 4 vCPUs (AMD EPYC).", "UppASD, classical Heisenberg Monte Carlo temperature scan with the model's ground state (2 spins and 16 couplings per cell, supercells of some thousands of spins): 32 s on 16 vCPUs (AMD EPYC).", "Together these used 52 vCPU-minutes."]}}